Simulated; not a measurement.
{"formula": "In2Te3", "space_group": "Imm2", "property": "the gap and the moments in a hybrid functional", "method": {"name": "a hybrid functional, starting from the crystal as relaxed in r²SCAN+rVV10", "program": "dft", "settings": {"hybrid": "B3LYP"}, "run_in": "B3LYP", "as_run": ["The DFT code calculated the crystal as relaxed in r²SCAN+rVV10, with no atom moved, in B3LYP, which has 20% exact exchange at every range, with parameters fitted to molecules."], "in_general": "Bands and any moments are made self-consistent in the hybrid from the ground state's magnetic order, with atoms held and without spin–orbit coupling. The less a crystal screens, the more exact exchange it needs. In our tests against 125 nonmagnetic solids' measured gaps, HSE06 was mostly nearer where PBE0 gave under 5 eV, which averaged 0.5 too wide. PBE0 was nearer above. Beyond 6.5 eV both fell short. The DFT code gives the levels and the moments, and our own scripts find the band edges among them.", "caveats": ["Spin–orbit coupling, which is left out, may narrow this gap. In our tests on 257 tellurides, pooled over methods from PBE and r²SCAN to hybrids and G₀W₀, it took 0.2 eV off the gap in the median, and up to 0.6.", "The real crystal is zinc blende with a third of its In sites empty, at random or in a large superstructure. This is a small ordered model of it, in Imm2."]}, "notes": ["The DFT code calculated the crystal as relaxed in r²SCAN+rVV10, with no atom moved, in B3LYP, which has 20% exact exchange at every range, with parameters fitted to molecules."], "structure": {"cell": {"a": 4.377, "b": 13.18, "c": 6.246}, "sites": [["In", "4d", 0, 0.16, 0], ["Te", "2a", 0, 0, 0.2784], ["Te", "4d", 0, 0.3502, 0.2086]], "relaxed_in": "r²SCAN+rVV10", "starting_structure": "a calculated one from the Materials Project"}, "values": {"band_gap_by_B3LYP_in_eV": 1.22}, "notes_on_the_results": {"notes": ["Band gap (B3LYP): 1.22 eV, indirect, from the zone-boundary point k = (0, 1, 0) to Γ. The least direct gap is 1.26 eV, at Γ. Spin–orbit coupling, which is left out, may narrow this gap. In our tests on 257 tellurides, pooled over methods from PBE and r²SCAN to hybrids and G₀W₀, it took 0.2 eV off the gap in the median, and up to 0.6. r²SCAN+rVV10's own gap is 0.56 eV, and its least direct gap is 0.61 eV. Here k is in the reciprocal axes of the conventional cell."]}, "run_times": {"this_calculation": ["B3LYP single point (5 atoms, 72 k-points): 65 s on 16 vCPUs (Intel Xeon).", "B3LYP single point with band energies (5 atoms, 72 k-points, bands at 3 k-points): 99 s on 16 vCPUs (Intel Xeon).", "Together these used 44 vCPU-minutes."]}}